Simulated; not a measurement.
{"formula": "DyTm5N6", "space_group": "C2/m", "property": "effective masses", "method": {"name": "r²SCAN without spin–orbit coupling or phonons, as the bare bands' conductivity masses, averaged over each edge's carriers at 300 K", "program": "Our DFT code and BoltzTraP2 26.3.1"}, "notes": ["A carrier's mass is the harmonic mean over directions.", "The distance to the next band is the least at one k-point, among the states within 0.1 eV of the edge.", "Real 4f levels, which are left out, can lie within the gap, and then take the place of a band edge.", "Coordinates of k are in the reciprocal axes of the conventional cell.", "The remaining notes are on the crystal's structure and ground state.", "Dy and Tm are calculated as trivalent, with their 4f electrons held in the core, so those moments and levels are left out. Their PAW files are pslibrary's, regenerated with an added f projector that was set by agreement with VASP.", "Tm's empty 4f level may really lie below the conduction band, and narrow the gap."], "caution": "Some of these results are doubtful; see the notes after them.", "values": {"electron_mass_mₑ": 0.2, "electron_density_of_states_mass_mₑ": 0.58, "effective_density_of_conduction_states_at_300_K_per_cm3": 1.1e+19, "conduction_bottom_at": "zone-boundary point k = (0, 1, 0)", "distance_to_the_next_conduction_band_eV": 1.62, "hole_mass_mₑ": 0.47, "hole_masses_by_direction_mₑ": {"at 3° from [10−1]": 0.47, "across that direction": 0.48}, "hole_density_of_states_mass_mₑ": 1.1, "effective_density_of_valence_states_at_300_K_per_cm3": 3.1e+19, "valence_top_at": "Γ", "distance_to_the_next_valence_band_eV": 0.0}, "structure": {"cell": {"a": 5.88, "b": 10.184, "c": 5.879, "beta": 109.47}, "sites": [["Dy", "2a", 0, 0, 0], ["Tm", "2d", 0, 0.5, 0.5], ["Tm", "4g", 0, 0.3334, 0], ["Tm", "4h", 0, 0.167, 0.5], ["N", "4i", 0.2523, 0, 0.7484], ["N", "8j", 0.2481, 0.3319, 0.7485]], "relaxed_in": "r²SCAN", "starting_structure": "a calculated one from the Alexandria database"}, "ground_state": {"method": "r²SCAN", "program": "our DFT code", "energy_above_hull_meV_per_atom": 5, "magnetic_order_without_4f_moments": "none"}, "notes_on_the_results": {"notes": ["Three bands meet at the valence top, to within 5 meV.", "HSE06 puts the conduction bottom at zone-boundary point k = (0.5, 0.5, −0.5), so the electrons' masses may differ from these.", "The gap of these bands, 0.48 eV, is well under HSE06's, 0.97, so a light band's mass is probably too light.", "The remaining notes are on the crystal's structure and ground state.", "In r²SCAN, a gap as narrow as this crystal's is often half the real one, or less."], "on_the_method": {"known_error": "These bands' gap is far from HSE06's, which our tests don't cover, and a light band's mass can then be off by a factor of two or more."}}, "run_times": {"this_property": ["Our DFT code, r²SCAN single point with band energies, 5 runs (12 atoms, 135 k-points): from 14 s (bands at 320 k-points) to 21 s (bands at 94 k-points) on 16 vCPUs (Intel Xeon), summing to 85 s.", "BoltzTraP2, band interpolation and Boltzmann transport (12 atoms, 4 bands, 613 irreducible k-points): 5 s on 4 vCPUs (Intel Xeon).", "Together these used 23 vCPU-minutes."]}}